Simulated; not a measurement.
{"formula": "Hf3Ni2Ru", "space_group": "P4/mmm", "property": "plasma frequency and Fermi velocity", "method": {"name": "r²SCAN", "program": "The DFT code and BoltzTraP2 26.3.1", "known_error": "In our tests on 28 metals, its plasma frequencies missed the measured ones by 13% in the median and were mostly too high, most of all in the magnets Fe and FeSn, at 1.7 and 2.6 times the measured."}, "notes": ["BoltzTraP2 interpolated the bands from 507 irreducible k-points. The sums over the Fermi surface are at 300 K, without spin–orbit coupling. The plasma frequency is Drude's, unscreened. All electrons are taken to have one mean free path λ, which isn't calculated. Correlations that make electrons heavier are left out."], "values": {"plasma_frequency_eV": 4.6, "rms_fermi_velocity_1e5_m_per_s": 4.57, "resistivity_times_mean_free_path_1e-16_ohm_m2": 11.1, "lowest_plasma_frequency_eV": 4.0, "highest_plasma_frequency_eV": 4.87, "resistivity_times_mean_free_path_along_best_axis_1e-16_ohm_m2": 9.95, "resistivity_times_mean_free_path_along_worst_axis_1e-16_ohm_m2": 14.5}, "structure": {"cell": {"a": 3.171, "c": 9.659}, "sites": [["Hf", "1a", 0, 0, 0], ["Hf", "2g", 0, 0, 0.3297], ["Ni", "2h", 0.5, 0.5, 0.1706], ["Ru", "1d", 0.5, 0.5, 0.5]], "relaxed_in": "r²SCAN", "starting_structure": "a calculated one from the Alexandria database"}, "ground_state": {"method": "r²SCAN", "program": "dft", "energy_above_hull_meV_per_atom": 90, "magnetic_order": "none"}, "notes_on_the_results": {"notes": ["The plasma frequency is 4.87 eV in the ab plane and 4.00 along c, with a root mean square of 4.60. On their own k-mesh, these sums have 0.63 states per eV and atom at the Fermi level.", "The resistivity times λ is 9.95 × 10⁻¹⁶ Ω m² in the ab plane and 14.5 along c, with a harmonic mean of 11.1."]}, "run_times": {"this_property": ["r²SCAN single point with band energies, 4 runs (6 atoms, 432 k-points): from 15 s (bands at 84 k-points) to 31 s (bands at 320 k-points) on 4 vCPUs (AMD EPYC), summing to 91 s.", "r²SCAN single point with band energies (6 atoms, 432 k-points, bands at 507 k-points): 13 s on 16 vCPUs (AMD EPYC).", "BoltzTraP2, band interpolation and Boltzmann transport, 3 runs (6 atoms, 5 bands): from 5 s (84 irreducible k-points) to 6 s (507 irreducible k-points) on 4 vCPUs (Intel Xeon), summing to 16 s.", "Together these used 11 vCPU-minutes."]}}